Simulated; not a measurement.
{"formula": "ErOs2", "space_group": "P6_3/mmc", "property": "surface energy and work function", "of": {"face": "(1 0 -1 1)", "terminations": ["Os, with ErOs at 0.39 Å beneath it as cut", "ErOs, with Er at 0.69 Å beneath it as cut"]}, "method": {"name": "r²SCAN on a slab", "program": "our DFT code", "known_error": "In our r²SCAN tests, work functions were 0.2 eV too low on average and up to 0.7 (37 faces of 16 crystals), and five elements' mean surface energies within 21% of measurement; compounds' are untested."}, "notes": ["The surface stress is rough: in our test on one face of a metal, it went from 0.8 to 1.9 N/m with the mesh and the thickness.", "The slab's two sides differ, so its energy and stress are their means, and any pair of numbers is in the order of the terminations.", "The slab is bare and stoichiometric. A learned potential (PET-OMat) chose its cut and starting positions, from which r²SCAN relaxed it, with its middle held. A reconstruction may have been missed, and no other thickness was tried.", "The values leave out spin–orbit coupling.", "The remaining notes are on the crystal's structure and ground state.", "Er is calculated as trivalent, with its 4f electrons held in the core, so their moment and levels are left out. Its PAW file is pslibrary's, regenerated with an added f projector that was set by agreement with VASP.", "The ground state's values with spin–orbit coupling are our DFT code's without it, plus the changes that VASP finds in r²SCAN, since our DFT code can't add it with our PAW files that hold 4f electrons in the core."], "values": {"mean_surface_energy_J_per_m2": 2.42, "work_function_eV": [3.64, 3.07], "mean_tensile_surface_stress_averaged_over_directions_N_per_m": 3.0, "outer_atoms_move_out_from_slab_middle_A": [{"Os": -0.34}, {"Er": -0.1, "Os": -0.27}]}, "structure": {"cell": {"a": 5.255, "c": 8.803}, "sites": [["Er", "4f", "1/3", "2/3", 0.0657], ["Os", "2a", 0, 0, 0], ["Os", "6h", 0.8281, 0.6562, 0.25]], "relaxed_in": "r²SCAN", "starting_structure": "a calculated one from the Materials Project", "slab": {"atoms": 36, "thickness_A": 12.1, "surface_cell": {"a": 5.25, "b": 10.25, "gamma": 75.2}}}, "ground_state": {"method": "r²SCAN", "program": "our DFT code", "energy_above_hull_meV_per_atom": 0, "magnetic_order_without_4f_moments": "none"}, "notes_on_the_results": {"notes": ["The cut breaks 32.6 Er–Os (3.09 Å), 17.3 Os–Os (2.70 to 2.71 Å) and 9.6 Er–Er (3.24 to 3.25 Å) bonds per nm², for the two new faces together.", "Another cut of this face gives 2.39 J/m²."]}, "run_times": {"this_property": ["The learned potential PET-OMat, first guess at the structure, which DFT may not use (12 atoms): 9 s on 4 vCPUs (AMD EPYC).", "The learned potential PET-OMat, screening and relaxations of candidate slabs, 4 runs (at most 112 atoms): from 42 s (1 face) to 3.1 min (12 faces) on 16 vCPUs (AMD EPYC), summing to 6.7 min.", "Our DFT code, r²SCAN relaxation in a fixed cell, 5 runs (cell with vacuum): from 17 s (24 atoms, 49 k-points, 6 steps) to 4.3 min (72 atoms, 16 k-points, 6 steps) on 16 vCPUs, summing to 7.8 min.", "Our DFT code, r²SCAN single point, 9 runs: from 33 s (36 atoms, 77 k-points, cell with vacuum) to 7.8 min (36 atoms, 66 k-points, cell with vacuum) on 16 vCPUs, summing to 20 min.", "Our DFT code, r²SCAN single point (12 atoms, 968 k-points): 32 s on 4 vCPUs (Intel Xeon).", "Together these used 9.3 vCPU-hours.", "These runs were for 5 cuts of its faces together."]}}